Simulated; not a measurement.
{"formula": "ScGeO", "space_group": "P4/nmm", "property": "plasma frequency and Fermi velocity", "method": {"name": "r²SCAN", "program": "The DFT code and BoltzTraP2 26.3.1", "known_error": "In our tests on 28 metals, its plasma frequencies missed the measured ones by 13% in the median and were mostly too high, most of all in the magnets Fe and FeSn, at 1.7 and 2.6 times the measured."}, "notes": ["BoltzTraP2 interpolated the bands from 1274 irreducible k-points. The sums over the Fermi surface are at 300 K, without spin–orbit coupling. The plasma frequency is Drude's, unscreened. All electrons are taken to have one mean free path λ, which isn't calculated. Correlations that make electrons heavier are left out."], "values": {"plasma_frequency_eV": 6.6, "rms_fermi_velocity_1e5_m_per_s": 12.1, "resistivity_times_mean_free_path_1e-16_ohm_m2": 14.4, "lowest_plasma_frequency_eV": 0.98, "highest_plasma_frequency_eV": 8.06, "resistivity_times_mean_free_path_along_best_axis_1e-16_ohm_m2": 9.68, "resistivity_times_mean_free_path_along_worst_axis_1e-16_ohm_m2": 452}, "structure": {"origin_choice": 2, "cell": {"a": 3.71, "c": 6.811}, "sites": [["Sc", "2c", 0.25, 0.25, 0.3596], ["Ge", "2a", 0.75, 0.25, 0], ["O", "2b", 0.75, 0.25, 0.5]], "relaxed_in": "r²SCAN", "starting_structure": "a calculated one from the Alexandria database"}, "ground_state": {"method": "r²SCAN", "program": "dft", "energy_above_hull_meV_per_atom": 88, "magnetic_order": "none"}, "notes_on_the_results": {"notes": ["The plasma frequency is 8.06 eV in the ab plane and 0.98 along c, with a root mean square of 6.60. On their own k-mesh, these sums have 0.18 states per eV and atom at the Fermi level.", "The resistivity times λ is 9.68 × 10⁻¹⁶ Ω m² in the ab plane and 452 along c, with a harmonic mean of 14.4."]}, "run_times": {"this_property": ["r²SCAN single point with band energies, 5 runs (6 atoms, 486 k-points): from 10 s (bands at 90 k-points) to 24 s (bands at 320 k-points) on 4 vCPUs (AMD EPYC), summing to 85 s.", "r²SCAN single point with band energies, 2 runs (6 atoms, 486 k-points): 8 s (bands at 500 k-points) and 14 s (bands at 1,274 k-points) on 16 vCPUs (AMD EPYC).", "BoltzTraP2, band interpolation and Boltzmann transport, 4 runs (6 atoms, 3 bands): from 7 s (90 irreducible k-points) to 13 s (1,274 irreducible k-points) on 4 vCPUs, summing to 39 s.", "Together these used 14 vCPU-minutes."]}}